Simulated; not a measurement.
{"formula": "Sr3In2P4", "space_group": "Pnnm", "property": "point defect", "of": {"defect": "O on P's site", "site": ["P", "4g", 0.2388, 0.5676, 0]}, "method": {"name": "HSE06 supercell at one k-point, with the atoms held where r²SCAN+rVV10 left them after a search in PBEsol, and corrected for its size", "program": "VASP 6.6.1, with our DFT code for the band gap and the permittivities, and pydefect 0.10.1 for the correction"}, "notes": ["Charges from +1 to −1 were calculated, in a supercell of 72 atoms whose images lie 11.0 Å apart. There, at one mean-value k-point, away from Γ, VASP relaxed 13 defect structures with PBEsol, and then, with r²SCAN+rVV10, the best at each charge that the defect held. A relaxation stops, often at its first step in the second functional, once it is predicted to gain under 4 meV more in the first or 8 meV in the second, and that gain is counted. One that runs out of steps may have up to 50 meV left. The size correction (after Kumagai and Oba) uses a static permittivity of 14.8 to 17.5 by axis. Of two sites it is on the one that is lowest at a charge of +1, by 0.75 eV in PBEsol. Its other charges were started only there, and on another site its levels may differ.", "Only the nearest neighbours are listed, so longer bonds may be left out."], "caution": "Some of these results are doubtful; see the notes after them.", "structure": {"cell": {"a": 6.849, "b": 16.289, "c": 4.297}, "sites": [["Sr", "2a", 0, 0, 0], ["Sr", "4g", 0.2883, 0.1985, 0], ["In", "4g", 0.1341, 0.4146, 0], ["P", "4g", 0.2388, 0.5676, 0], ["P", "4g", 0.2453, 0.8339, 0]], "relaxed_in": "r²SCAN+rVV10", "starting_structure": "a calculated one from the Materials Project"}, "values": {"host_band_gap_eV": 1.33, "stable_charges": [1, 0, -1], "transition_levels": [{"charges": "+1/0", "above_valence_band_eV": 0.99, "below_conduction_band_eV": 0.34}, {"charges": "0/-1", "above_valence_band_eV": 1.04, "below_conduction_band_eV": 0.29}]}, "ground_state": {"method": "r²SCAN+rVV10", "program": "our DFT code", "energy_above_hull_meV_per_atom": 0, "magnetic_order": "none"}, "notes_on_the_results": {"notes": ["VASP then ran HSE06 on four of the defect's structures and on the perfect cell, with the atoms held. Those are the states that were stable in r²SCAN or might become so, and the hybrid hasn't tested any other charge. The valence-band top is the perfect cell's highest level, moved by r²SCAN's step from its k-point to the true top, and the gap of 1.3 eV is HSE06's by our DFT code.", "As the Fermi level rises through the gap, the defect's charge goes from +1 to 0, then −1. (+1/0) lies 0.99 eV above the valence-band top and 0.34 eV below the conduction-band bottom. (0/−1) lies 1.04 eV above the valence-band top and 0.29 eV below the conduction-band bottom.", "Counting from the valence-band top, the study from r²SCAN+rVV10's energies, in the same gap, has (+1/0) at 0.89 eV; (0/−1) unsettled at 1.16 eV. That study's energy at a charge of 0 isn't plain r²SCAN's, whose self-interaction tends to spread a carrier. The trapped electron's energy is taken from its orbital, as calculated in the same structure without that carrier. Not all of that study's levels are settled.", "At a charge of +1, it has 2 In at 2.23 to 2.30 Å and 2 Sr at 2.70 Å, where P had 2 In at 2.58 Å and 4 Sr at 3.01 to 3.03 Å (of which 2 Sr are now 3.44 to 3.47 Å away), and lies 0.5 Å off the site. At a charge of 0, with one unpaired electron and 46% of the atoms' spin on one In, it has 1 In at 2.13 Å and 2 Sr at 2.41 Å, where P had 2 In at 2.58 Å and 4 Sr at 3.01 to 3.03 Å (of which 2 Sr are now 3.43 to 3.48 Å away and 1 In is now 3.28 Å away), and lies 0.8 Å off the site. At a charge of −1, it has 1 In at 2.10 Å and 2 Sr at 2.34 Å, where P had 2 In at 2.58 Å and 4 Sr at 3.01 to 3.03 Å (of which 2 Sr are now 3.56 to 3.76 Å away and 1 In is now 3.26 Å away), and lies 1.1 Å off the site.", "With self-interaction taken out, the study in r²SCAN traps an electron 0.44 eV from the conduction-band bottom, at a charge of 0. Methods can differ by half an eV or more on such a carrier, even on one structure.", "The charge 0 is stable by only 0.03 eV, which is within this method's error, so it may not be stable at all.", "The remaining notes are on the crystal's structure and ground state.", "Learned potentials relaxed some other structures of this formula and put them higher, and DFT didn't calculate them, so one may still be lower.", "At its size, the gap in r²SCAN+rVV10 is typically 20 to 40% too narrow, by our tests, and can be under half the real one."], "on_the_method": {"known_error": "Twenty donors' levels were 0.13 eV from measured ones on average, but the eight deeper than 0.1 eV were 0.3 off and the worst 1.2."}}, "run_times": {"this_property": ["Our DFT code, r²SCAN single point, 2 runs (18 atoms): 14 s (24 k-points) and 25 s (84 k-points) on 4 vCPUs (AMD EPYC).", "Our DFT code, r²SCAN single point with band energies (18 atoms, 24 k-points, bands at 44 k-points): 10 s on 16 vCPUs (AMD EPYC).", "Our DFT code, r²SCAN single point with band energies (18 atoms, 24 k-points, bands at 4 k-points): 10 s on 4 vCPUs (AMD EPYC).", "Our DFT code, HSE06 single point (18 atoms, 30 k-points): 86 s on 32 vCPUs (AMD EPYC).", "Our DFT code, r²SCAN single point with band energies (18 atoms, 64 k-points, bands at 4 k-points): 21 s on 4 vCPUs (AMD EPYC).", "Our DFT code, r²SCAN DFPT Γ-point phonons, permittivity and Born charges with their ground state (18 atoms, 48 k-points, 234-point k-mesh for the density and further k-points of its own for the field's response): 3.0 min on 16 vCPUs (AMD EPYC).", "pydefect, finite-size charge corrections, 22 runs: 2 to 3 s each on 4 vCPUs, summing to 53 s.", "Its runs, timed or not, include those on the perfect crystal, and the semilocal search for the defect's structures."]}}